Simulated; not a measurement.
{"formula": "Sr2SiSe2S2", "space_group": "P2_1/m", "property": "relaxed structure and formation energy", "method": {"name": "r²SCAN+rVV10", "program": "dft"}, "notes": ["A learned potential took the relaxation's first steps, and DFT finished it. No distortion of lower symmetry was looked for, except any that an order of spins or orbitals brings, so the crystal may be unstable against one.", "The hull is built from a list of measured and predicted phases of these elements, in the same method. Most of those were relaxed by a learned potential and then loosely by DFT, which in a few left the potential's cell as it was.", "A label such as Sr1 counts that element's sites, in the structure's order.", "The gap in r²SCAN+rVV10 is typically 20 to 30% too narrow, by our tests."], "values": {"formation_energy_eV_per_atom": -1.703, "energy_above_hull_meV_per_atom": 43, "cohesive_energy_eV_per_atom": 4.6, "band_gap_eV": 2.99, "gap_is_direct": false, "least_direct_gap_eV": 3.07, "density_g_per_cm3": 3.88, "volume_Å3_per_atom": 26.03, "magnetic_order": "none", "dimensions_of_bonding": 3, "is_polar": false, "nearest_neighbours_Å": {"Si–S": 2.12, "Si–Se": 2.26, "Sr–S": 2.93}, "neighbours": {"Sr1": "4 S (1 at 3.02, 1 at 3.08 and 2 at 3.56 Å) and 4 Se (2 at 3.16 and 2 at 3.22 Å)", "Sr2": "4 S (1 at 2.93, 1 at 3.01 and 2 at 3.65 Å), 4 Se (2 at 3.10 and 2 at 3.19 Å) and 2 Si at 3.52 and 3.56 Å [1 more S at 3.85 Å]", "Si": "2 S at 2.12 and 2.13 Å and 2 Se at 2.26 Å [SiS₂Se₂ tetrahedron, angles 102 to 115°]", "Se": "1 Si at 2.26 Å and 4 Sr at 3.10 to 3.22 Å", "S1": "1 Si at 2.12 Å and 4 Sr (1 at 3.01, 1 at 3.08 and 2 at 3.65 Å)", "S2": "1 Si at 2.13 Å and 4 Sr (1 at 2.93, 1 at 3.02 and 2 at 3.56 Å)"}, "lowest_mixture_of_other_formulas": [{"formula": "Sr2SiS4", "space_group": "P2_1/m", "share_of_atoms": 0.5, "formation_energy_eV_per_atom": -1.84, "structure_is_from": "the Materials Project"}, {"formula": "Sr2SiSe4", "space_group": "P2_1", "share_of_atoms": 0.5, "formation_energy_eV_per_atom": -1.618, "structure_is_from": "our own calculations"}], "energy_above_that_mixture_meV_per_atom": 26}, "structure": {"cell": {"a": 6.635, "b": 6.933, "c": 8.359, "beta": 108.62}, "sites": [["Sr", "2e", 0.2057, 0.25, 0.4212], ["Sr", "2e", 0.2829, 0.25, 0.9507], ["Si", "2e", 0.724, 0.25, 0.7961], ["Se", "4f", 0.5022, 0.0039, 0.2685], ["S", "2e", 0.8919, 0.25, 0.0586], ["S", "2e", 0.9197, 0.25, 0.6383]], "relaxed_in": "r²SCAN+rVV10", "before_relaxation": {"source": "a calculated one, made by putting other elements into a structure from the Materials Project or the Crystallography Open Database and relaxing it with the learned potential PET-OMat", "space_group": "P2_1/m", "cell": {"a": 6.768, "b": 7.079, "c": 8.427, "beta": 108.1}, "sites": [["Sr", "2e", 0.2158, 0.25, 0.4256], ["Sr", "2e", 0.2816, 0.25, 0.9496], ["Si", "2e", 0.7334, 0.25, 0.7999], ["Se", "4f", 0.4929, 0.0001, 0.2641], ["S", "2e", 0.8986, 0.25, 0.0597], ["S", "2e", 0.9243, 0.25, 0.6395]]}}, "notes_on_the_results": {"notes": ["Through its 4 Se and 4 S, Sr1 shares faces with 2 Sr, edges with 6 Sr and 3 Si, and corners with 6 Sr and 2 Si. Through its 4 Se and 4 S, Sr2 shares faces with 2 Sr, edges with 6 Sr and 4 Si, and corners with 6 Sr. Through its 2 Se and 2 S, Si shares edges with 7 Sr, and corners with 2 Sr.", "The formation energy is relative to fcc Sr (ferromagnetic in r²SCAN+rVV10, unlike the real metal; the moments lower that metal by about 8 meV per Sr atom), diamond Si, trigonal Se and orthorhombic S₈.", "The crystal lies 43 meV per atom above another structure of this formula, one built by analogy with a form of Ba₂SiSe₂S₂, in space group P2_1/m too but with its atoms arranged differently. That structure has a formation energy of −1.746 eV per atom and 25.6 Å³ per atom, and is listed with 14 atoms in its primitive cell. On its own mesh of k-points, that structure's gap is 2.8 eV in r²SCAN+rVV10.", "No moments survive from a start with parallel spins.", "The band gap is indirect, from the zone-boundary point k = (0, 0, 0.5) to the zone-boundary point k = (0.5, 0, 0). The least direct gap lies at the zone-boundary point k = (0.5, 0, 0). Here k is in the reciprocal axes of the conventional cell."], "on_the_method": {"known_error": "On compounds with a large volume per atom in our tests, it missed measured formation enthalpies by 0.06 eV per atom and volumes by 1.7% on average. Its competing phases and elements may have used any of our builds. Put on one zero, their energies agreed within 0.13 meV per atom in nine of ten, but about one magnetic run in fifty ended in another state."}}, "run_times": {"relaxation_and_ground_state": ["The learned potential PET-MAD, first guess at the structure, which DFT may not use (14 atoms): 14 s on 4 vCPUs (AMD EPYC).", "r²SCAN+rVV10 single point (14 atoms, 24 k-points, spin-polarised): 14 s on 4 vCPUs (AMD EPYC).", "r²SCAN+rVV10 single point (14 atoms, 120 k-points): 9 s on 16 vCPUs (AMD EPYC).", "r²SCAN+rVV10 relaxation (14 atoms, 24 k-points, 6 steps): 10 s on 16 vCPUs (AMD EPYC).", "r²SCAN+rVV10 single point with band energies, 2 runs (14 atoms, 24 k-points): 14 s (bands at 47 k-points) and 18 s (bands at 86 k-points) on 16 vCPUs (AMD EPYC).", "r²SCAN+rVV10 single point with band energies, 2 runs (14 atoms, 24 k-points): 14 s (bands at 10 k-points) and 19 s (bands at 20 k-points) on 4 vCPUs (AMD EPYC).", "Together these used 18 vCPU-minutes."]}}